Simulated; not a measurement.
{"formula": "AgMnH2Cl8", "space_group": "C2/m", "property": "altermagnetism and spin splitting", "method": {"name": "r²SCAN+U+rVV10 (U = 1.7 eV on Mn)", "program": "dft", "known_error": "Its classing of a given order agreed with a second analysis for all 137 antiferromagnets in our tests, so it is as sure as the calculated order and structure."}, "notes": ["In the calculated order, spins are opposed in half of the Mn–Mn pairs at 6.20 Å and in all at 6.95 Å. The real crystal's pattern can be another.", "The remaining notes are on the crystal's structure and ground state.", "r²SCAN+U+rVV10 can choose the wrong magnetic order, or give one to a crystal that really has none."], "caution": "The crystal's structure or ground state is in some doubt; see the notes after the results.", "values": {"is_altermagnet": false, "largest_spin_moment_within_a_sphere_μB": 3.13}, "structure": {"cell": {"a": 9.771, "b": 7.626, "c": 6.955, "beta": 91.43}, "sites": [["Ag", "2a", 0, 0, 0], ["Mn", "2c", 0, 0, 0.5], ["H", "4i", 0.2802, 0, 0.8002], ["Cl", "4i", 0.2325, 0, 0.5016], ["Cl", "4i", 0.2951, 0, 0.9891], ["Cl", "8j", 0.0025, 0.2144, 0.7317]], "relaxed_in": "r²SCAN+U+rVV10 (U = 1.7 eV on Mn)", "starting_structure": "a calculated one from the Alexandria database"}, "ground_state": {"method": "r²SCAN+U+rVV10", "program": "dft", "energy_above_hull_meV_per_atom": 32, "magnetic_order": "antiferromagnetic"}, "notes_on_the_results": {"notes": ["It isn't an altermagnet, since a translation takes one spin's atoms to the other's, which makes the two spins' bands the same at every k-point. None of the orders that were searched is one.", "The remaining notes are on the crystal's structure and ground state.", "The crystal's relaxation began in space group P-1 with 12 atoms in the primitive cell, and ended within 0.03 Å of the higher symmetry of space group C2/m.", "The crystal has moments on Ag, which has no U, and in our tests on such compounds the gap in r²SCAN+U+rVV10 was typically a third of HSE06's."]}}